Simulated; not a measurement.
{"formula": "Ti2Pt2GaSb", "space_group": "I-42d", "property": "Seebeck coefficient against doping and temperature", "of": {"carriers": "holes"}, "method": {"name": "Boltzmann equation at a constant relaxation time, on r²SCAN's bands with spin–orbit coupling", "program": "The DFT code and BoltzTraP2 26.3.1", "known_error": "In our tests on 18 doped crystals with gaps under 1 eV in r²SCAN, it missed 76 measured coefficients by 24 μV/K in the median, and nine in ten by under 100."}, "notes": ["BoltzTraP2 interpolated the bands from 91 k-points that symmetry leaves distinct, and misses further points near the edges by about 2 meV.", "In an intermetallic compound of a transition metal, HSE06 can make the gap far too wide.", "Each mass is that of one parabolic band with as many holes and the same conductivity or Seebeck coefficient. Those are of the holes alone, and count the undoped crystal's own among them.", "The values without an axis are for grains of all orientations side by side.", "While one sign of carrier conducts, the coefficient depends on how the relaxation time changes with energy, and not on its length. The second set of values has scattering in proportion to the density of states, which in doped crystals missed measurements by more, nearly always falling short, and sometimes had the wrong sign.", "The highest power factor is sought among the dopings of 10¹⁷ to 10²¹ per cm³ that give the coefficient the carriers' own sign, and leave the Fermi level within 0.5 eV of the gap.", "Doping only moves the Fermi level in the static crystal's bands, which is crude at 10²¹ per cm³. Phonon drag and polarons are left out, and whether the crystal can be so doped or so heated isn't calculated.", "The remaining notes are on the crystal's structure and ground state.", "In an intermetallic compound, boride, carbide or silicide of a transition metal, the gap in r²SCAN can be too wide as well as too narrow.", "With spin–orbit coupling a gap in r²SCAN is usually too narrow, so it needn't be nearer the real one than the gap without."], "caution": "Some of these results are doubtful; see the notes after them.", "structure": {"cell": {"a": 6.087, "c": 12.15}, "sites": [["Ti", "8c", 0, 0, 0.2438], ["Pt", "8d", 0.2412, 0.25, 0.125], ["Ga", "4a", 0, 0, 0], ["Sb", "4b", 0, 0, 0.5]], "relaxed_in": "r²SCAN", "starting_structure": "a calculated one from the Open Quantum Materials Database"}, "values": {"net_doping_per_cm3": [1e+18, 1e+19, 1e+20, 1e+21], "seebeck_coefficient_microvolt_per_K": {"300 K": [623, 425, 233, 79], "600 K": [686, 512, 315, 132], "900 K": [9, 424, 359, 169]}, "seebeck_coefficient_with_scattering_by_density_of_states_microvolt_per_K": {"300 K": [568, 371, 183, 37], "600 K": [604, 454, 258, 76], "900 K": [-153, 298, 302, 114]}, "seebeck_coefficient_by_axis_microvolt_per_K": {"a": {"300 K": [624, 426, 234, 79], "600 K": [681, 512, 316, 132], "900 K": [-63, 397, 359, 170]}, "c": {"300 K": [622, 424, 232, 79], "600 K": [698, 511, 315, 132], "900 K": [231, 485, 358, 167]}}, "conductivity_over_relaxation_time_1e18_per_ohm_m_s": {"300 K": [0.017, 0.17, 1.7, 15], "600 K": [0.015, 0.15, 1.4, 12], "900 K": [0.081, 0.14, 1.1, 9.7]}, "conductivity_over_relaxation_time_by_axis_1e18_per_ohm_m_s": {"a": {"300 K": [0.017, 0.17, 1.7, 15], "600 K": [0.015, 0.15, 1.4, 13], "900 K": [0.092, 0.14, 1.1, 9.8]}, "c": {"300 K": [0.017, 0.17, 1.7, 15], "600 K": [0.015, 0.14, 1.4, 12], "900 K": [0.059, 0.13, 1.1, 9.5]}}, "undoped_seebeck_coefficient_microvolt_per_K": {"600 K": -179, "900 K": -81}, "undoped_seebeck_coefficient_with_scattering_by_density_of_states_microvolt_per_K": {"600 K": -423, "900 K": -218}, "undoped_seebeck_coefficient_by_axis_microvolt_per_K": {"a": {"600 K": -273, "900 K": -150}, "c": {"600 K": 145, "900 K": 150}}, "undoped_conductivity_over_relaxation_time_1e18_per_ohm_m_s": {"600 K": 0.0034, "900 K": 0.082}, "undoped_conductivity_over_relaxation_time_by_axis_1e18_per_ohm_m_s": {"a": {"600 K": 0.004, "900 K": 0.095}, "c": {"600 K": 0.0023, "900 K": 0.057}}, "undoped_carriers_of_each_sign_per_cm3": {"600 K": 9.1e+16, "900 K": 3.1e+18}, "fermi_level_below_the_valence_band_top_eV": {"300 K": [-0.12, -0.06, 0.0, 0.12], "600 K": [-0.3, -0.19, -0.06, 0.09], "900 K": [-0.42, -0.33, -0.16, 0.05]}, "conductivity_mass_in_electron_masses": {"300 K": [1.6, 1.6, 1.7, 1.9], "600 K": [1.9, 1.9, 2.0, 2.3], "900 K": [2.5, 2.5, 2.5, 2.9]}, "seebeck_mass_in_electron_masses": {"300 K": [2.7, 2.7, 2.7, 2.7], "600 K": [2.7, 2.7, 2.7, 2.6], "900 K": [2.6, 2.6, 2.5, 2.4]}, "highest_power_factor_over_relaxation_time_1e10_W_per_m_K2_s": {"300 K": 11, "600 K": 23, "900 K": 28}, "doping_at_that_power_factor_per_cm3": {"300 K": 4e+20, "600 K": 6e+20, "900 K": 9e+20}, "seebeck_coefficient_at_that_power_factor_microvolt_per_K": {"300 K": 139, "600 K": 169, "900 K": 182}, "gap_of_these_bands_eV": 0.81}, "ground_state": {"method": "r²SCAN", "program": "dft", "energy_above_hull_meV_per_atom": 0, "magnetic_order": "none"}, "notes_on_the_results": {"notes": ["The undoped crystal's own electrons and holes change the coefficient by 10 μV/K or more up to 10¹⁸ per cm³ at 600 K and up to 10¹⁹ at 900 K, and the second set's often at heavier doping and lower temperature too. Those values hang on the gap, and on giving electrons and holes the same relaxation time. HSE06 gives these bands a gap of 1.34 eV.", "The bands have a gap of 0.81 eV, against a gap of 0.92 eV without spin–orbit coupling.", "Within 0.3 eV of their top, the valence bands have maxima at Γ (one valley, shared by 2 bands).", "The undoped values hang on the gap, and the coefficient above all on the assumption that electrons and holes have the same relaxation time. At 600 K they hold only for a perfect crystal, since a real one's defects can outnumber so few carriers. At 300 K the gap is too wide for the sums to give them."]}, "run_times": {"this_property": ["r²SCAN+SOC single point with band energies, 3 runs (12 atoms, 75 k-points): from 17 s (bands at 27 k-points) to 29 s (bands at 74 k-points) on 16 vCPUs, summing to 68 s.", "BoltzTraP2, band interpolation and Boltzmann transport (12 atoms, 36 bands, 91 irreducible k-points): 11 s on 4 vCPUs (Intel Xeon).", "BoltzTraP2, band interpolation and search for valleys (12 atoms, 36 bands, 91 irreducible k-points): 2 s on 4 vCPUs (Intel Xeon).", "Together these used 19 vCPU-minutes."]}}